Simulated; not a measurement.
{"formula": "La2Nb2N3", "space_group": "C2/m", "property": "relaxed structure and formation energy", "method": {"name": "r²SCAN", "program": "dft", "known_error": "On compounds other than oxides and halides in our tests, it missed measured formation enthalpies by 0.06 eV per atom and volumes by 1.6% on average. Its competing phases and elements may have used any of our builds. Put on one zero, their energies agreed within 0.13 meV per atom in nine of ten, but about one magnetic run in fifty ended in another state."}, "notes": ["A learned potential took the relaxation's first steps, and DFT finished it. No distortion of lower symmetry was looked for, except any that an order of spins or orbitals brings, so the crystal may be unstable against one.", "The hull is built from a list of measured and predicted phases of these elements, in the same method. Most of those were relaxed by a learned potential and then loosely by DFT, which in a few left the potential's cell as it was.", "In our tests the cohesive energies of 22 transition metals missed by 0.4 eV per atom on average, and a compound carries its elements' errors in proportion.", "The states at the Fermi level are averaged over about 0.1 eV.", "A label such as N1 counts that element's sites, in the structure's order.", "The formation energy is relative to double hcp La, bcc Nb and N₂ molecules.", "Our list of phases has no other structure of this formula, so none was compared."], "structure": {"cell": {"a": 12.263, "b": 3.468, "c": 5.951, "beta": 114.49}, "sites": [["La", "4i", 0.391, 0, 0.1817], ["Nb", "4i", 0.1574, 0, 0.329], ["N", "2a", 0, 0, 0], ["N", "4i", 0.2565, 0, 0.7263]], "relaxed_in": "r²SCAN", "before_relaxation": {"source": "a calculated one from the Alexandria database", "space_group": "C2/m", "cell": {"a": 12.243, "b": 3.49, "c": 5.958, "beta": 113.89}, "sites": [["La", "4i", 0.3908, 0, 0.1773], ["Nb", "4i", 0.1582, 0, 0.3304], ["N", "2a", 0, 0, 0], ["N", "4i", 0.2547, 0, 0.7291]]}}, "values": {"formation_energy_eV_per_atom": -1.254, "energy_above_hull_meV_per_atom": 72, "cohesive_energy_eV_per_atom": 6.27, "band_gap_eV": 0.0, "states_at_fermi_level_per_eV_per_atom": 0.53, "unenhanced_sommerfeld_coefficient_mJ_per_K2_per_mol_of_atoms": 1.25, "density_g_per_cm3": 7.29, "volume_Å3_per_atom": 16.45, "magnetic_order": "none", "dimensions_of_bonding": 3, "is_polar": false, "nearest_neighbours_Å": {"Nb–N": 2.1, "La–N": 2.52}, "neighbours": {"La": "5 N (1 at 2.52, 2 at 2.68 and 2 at 2.72 Å), 7 Nb (3 at 3.33, 2 at 3.47 and 2 at 3.64 Å) and 5 La (2 at 3.47, 1 at 3.62 and 2 at 3.67 Å)", "Nb": "4 N (1 at 2.10, 2 at 2.13 and 1 at 2.16 Å), 4 Nb (2 at 2.91 and 2 at 3.47 Å) and 7 La (3 at 3.33, 2 at 3.47 and 2 at 3.64 Å)", "N1": "2 Nb at 2.10 Å (180° apart) and 4 La at 2.68 Å", "N2": "3 Nb (2 at 2.13 and 1 at 2.16 Å) and 3 La (1 at 2.52 and 2 at 2.72 Å)"}, "lowest_mixture_of_other_formulas": [{"formula": "LaN", "space_group": "I4mm", "share_of_atoms": 0.571, "formation_energy_eV_per_atom": -1.531, "structure_is_from": "our own calculations"}, {"formula": "Nb2N", "space_group": "P-31m", "share_of_atoms": 0.429, "formation_energy_eV_per_atom": -1.052, "structure_is_from": "the Materials Project"}], "energy_above_that_mixture_meV_per_atom": 72}, "notes_on_the_results": {"notes": ["Through its 5 N, La shares edges with 5 La and 3 Nb, and corners with 2 La (La–N–La 180°) and 7 Nb. Through its 4 N, Nb shares edges with 3 La and 2 Nb, and corners with 7 La and 3 Nb (Nb–N–Nb 109 to 180°).", "The LaN in the mixture lies 12 meV per atom below a measured form, which is in space group Fm-3m (COD 1537959).", "No lower state came from starting with parallel or opposed spins. The relaxation ended with a net 0.20 μB in its cell of 7 atoms, which counts as only a trace, so the final run had no spin."]}, "run_times": {"relaxation_and_ground_state": ["The learned potential PET-MAD, first guess at the structure, which DFT may not use (7 atoms): 15 s on 4 vCPUs (AMD EPYC).", "r²SCAN single point, 7 runs (7 atoms): from 7 s (80 k-points, spin-polarised) to 24 s (288 k-points, spin-polarised, light settings) on 4 vCPUs (AMD EPYC), summing to 1.8 min.", "r²SCAN single point, 5 runs: from 6 s (7 atoms, 784 k-points) to 13 s (14 atoms, 180 k-points, spin-polarised, light settings) on 16 vCPUs (AMD EPYC), summing to 49 s.", "r²SCAN relaxation (7 atoms, 384 k-points, spin-polarised, 7 steps): 34 s on 16 vCPUs (Intel Xeon).", "r²SCAN single point with band energies (7 atoms, 432 k-points, bands at 540 k-points): 11 s on 16 vCPUs (AMD EPYC).", "Together these used 33 vCPU-minutes."]}}